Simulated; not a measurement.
{"formula": "Hg2Ge2AsP3", "space_group": "C2", "property": "lattice thermal conductivity", "of": {"temperature_K": 600}, "method": {"name": "the phonons' Boltzmann equation with three-phonon, four-phonon and isotope scattering but none by electrons, and wave-like tunnelling between branches, on forces from r²SCAN", "program": "The DFT code, phono3py 4.13 and FourPhonon 1.3, with our own scripts for the force constants", "known_error": "In our test of r²SCAN near 300 K on 44 crystals that are bonded in three dimensions, it lay typically 13% above single crystals' measured values and 50% above polycrystals', and one in ten was off by a factor of 2. None of those was a metal or a magnet, or held hydrogen."}, "notes": ["As and P are ordered here on sites with like surroundings, over which a real sample may mix them at random. The conductivity is the ordered model's. Scattering by disorder is left out, so the disordered alloy's may be several times lower, above all where it mixes unlike masses.", "The conductivity is a mean over directions, for the perfect lattice as it is at 0 K, whether or not that survives to this temperature.", "The force constants were fitted to the forces in 178 randomly displaced supercells, without the long-range forces of Born charges, which need a gap.", "In r²SCAN the crystal has no gap, or one of under 0.1 eV. Heat that electrons carry, which is most of a good metal's, is left out, and so is their scattering of phonons. In our test, InAs, InSb and black phosphorus, whose calculated gaps are under 0.1 eV, came within 13% of their measured conductivities. Cu, TiC and θ-TaN came within 15% of the lattice's part in published calculations that have that scattering, but W was 4 times as high. Al was about 2 to 3.5 times as high as published even without it. TiN, HfN, TaC and NbC, which were checked for their high values, were 4 to 9 times as high as published lattice parts.", "The strongest bonds set the cubic forces' share, which says little of a loosely held atom.", "The carriers' medians are weighted by the heat that each mode carries, and that of the free path needn't be the product of the other two. These medians follow whichever modes still carry the heat, so more scattering can raise them.", "Branches are counted from the lowest at each wavevector.", "The phonons' mesh has 1,210 wavevectors, and a listed mode's share of the heat is that of all its equivalent wavevectors together. The modes nearest Γ also stand for the longer waves that the mesh misses, so their shares, and those of the lowest frequencies, depend on the mesh. The four-phonon rates are sampled at random, so the lifetime and share of a mode that is scattered mostly that way can be far off.", "Tunnelling between branches is in the conductivity, and is left out of the shares of the heat and of the medians.", "The grains' walls are taken to scatter every phonon. The values by axis within one grain have the bulk crystal's tunnelling.", "The heat capacity and the diffusivity too are the vibrations' alone.", "The supercells' electrons are smeared by 0.2 eV, which weakens any anomaly that comes from the Fermi surface.", "Wavevectors q are in the reciprocal axes of the conventional cell.", "The values leave out spin–orbit coupling.", "The remaining notes are on the crystal's structure and ground state.", "The ground state's two gaps alone don't show whether spin–orbit coupling has inverted the bands."], "caution": "The crystal's structure or ground state is in some doubt; see the notes after the results.", "values": {"conductivity_W_per_m_K": 0.85, "conductivity_by_axis_W_per_m_K": {"a": 0.9, "b": 0.78, "c": 0.91}, "principal_conductivities_W_per_m_K": [0.78, 0.86, 0.93], "isotopically_pure_conductivity_W_per_m_K": 0.86, "conductivity_in_100_nm_grains_W_per_m_K": 0.64, "conductivity_by_axis_within_one_100_nm_grain_W_per_m_K": {"a": 0.67, "b": 0.62, "c": 0.65}, "frequency_below_which_heat_is_carried_in_100_nm_grains_cm-1": {"50%": 44, "90%": 132}, "percent_of_heat_by_the_lowest_three_branches_in_100_nm_grains": 47, "lattice_thermal_diffusivity_mm2_per_s": 0.49, "isochoric_heat_capacity_MJ_per_m3_K": 1.75, "heat_carriers": {"median_free_path_nm": 17, "median_speed_km_per_s": 1.9, "median_lifetime_ps": 11, "percent_of_heat_capacity_that_carries_half_the_heat": 0.37}, "frequency_below_which_heat_is_carried_cm-1": {"50%": 26, "90%": 122}, "percent_of_heat_by_frequency_cm-1": {"0 to 20": 32, "20 to 40": 29, "40 to 60": 14, "60 to 80": 3, "80 to 100": 3, "100 to 120": 8, "120 to 140": 4, "140 to 160": 1, "160 to 180": 2, "over 180": 4}, "percent_of_heat_by_branch": {"1": 28, "2": 21, "3": 13, "4": 5, "5": 6, "6": 4, "7 to 24": 24}, "modes_that_carry_the_most_heat": [{"branch": 1, "at": "q = (0, 0, 1/11)", "equivalent_wavevectors": 2, "frequency_cm-1": 12, "speed_km_per_s": 2.3, "lifetime_ps": 85, "percent_of_heat": 4.1}, {"branch": 3, "at": "q = (0, 0, 1/11)", "equivalent_wavevectors": 2, "frequency_cm-1": 25, "speed_km_per_s": 3.9, "lifetime_ps": 24, "percent_of_heat": 3.2}, {"branch": 1, "at": "q = (1/5, 0, −1/11)", "equivalent_wavevectors": 2, "frequency_cm-1": 12, "speed_km_per_s": 2.1, "lifetime_ps": 74, "percent_of_heat": 3.2}, {"branch": 1, "at": "q = (1/5, 1/11, −1/11)", "equivalent_wavevectors": 4, "frequency_cm-1": 16, "speed_km_per_s": 1.9, "lifetime_ps": 53, "percent_of_heat": 2.9}, {"branch": 1, "at": "q = (0, 1/11, 1/11)", "equivalent_wavevectors": 4, "frequency_cm-1": 16, "speed_km_per_s": 1.9, "lifetime_ps": 53, "percent_of_heat": 2.8}, {"branch": 2, "at": "q = (0, 1/11, 0)", "equivalent_wavevectors": 2, "frequency_cm-1": 14, "speed_km_per_s": 2.5, "lifetime_ps": 49, "percent_of_heat": 2.6}, {"branch": 1, "at": "q = (1/5, 0, 0)", "equivalent_wavevectors": 2, "frequency_cm-1": 16, "speed_km_per_s": 2.4, "lifetime_ps": 52, "percent_of_heat": 2.6}, {"branch": 1, "at": "q = (1/5, 1/11, 0)", "equivalent_wavevectors": 4, "frequency_cm-1": 14, "speed_km_per_s": 1.7, "lifetime_ps": 59, "percent_of_heat": 2.6}], "heat_capacity_weighted_anharmonic_linewidth_percent_of_frequency": 3.7, "that_linewidth_without_four_phonon_scattering_percent": 2.4, "cubic_forces_at_classical_thermal_displacements_percent_of_harmonic": 26, "four_phonon_percent_of_heat_carrying_phonons_scattering": 31, "tunnelling_percent_of_conductivity": 11}, "structure": {"cell": {"a": 12.421, "b": 5.773, "c": 5.803, "beta": 117.37}, "sites": [["Hg", "4c", 0.1303, 0, 0.8684], ["Ge", "4c", 0.1263, 0.4854, 0.38], ["As", "2a", 0, 0.7164, 0], ["P", "2b", 0, 0.2701, 0.5], ["P", "4c", 0.2494, 0.2365, 0.282]], "relaxed_in": "r²SCAN", "starting_structure": "a calculated one from the Open Quantum Materials Database"}, "ground_state": {"method": "r²SCAN", "program": "dft", "energy_above_hull_meV_per_atom": 22, "magnetic_order": "none"}, "notes_on_the_results": {"notes": ["The direction of the lowest principal value lies along b.", "The conductivity would be 57% higher without four-phonon scattering, and unchanged in the relaxation-time approximation.", "Our own correction for the longest sound waves, which phono3py's mesh samples poorly, gives 15% of the conductivity.", "Tunnelling isn't calculated again for the mean values without four-phonon scattering, with one isotope of each element and in grains, but is held at 0.10 W/(m K).", "By the fitted force constants, the lowest optical mode at Γ is 36 cm⁻¹, moving the atoms mostly along b, with 84% of its kinetic energy on Hg; and the lowest mode of the waves that double the cell, at the zone-boundary point q = (1, 0, 0), is 27 cm⁻¹, moving the atoms mostly along b, with 89% of its kinetic energy on Hg. Under 40 cm⁻¹ the fit can be off by tens of cm⁻¹, and can hide a weak instability.", "A separate calculation of its harmonic spectrum, by frozen waves, found no imaginary mode at its own wavevectors.", "The remaining notes are on the crystal's structure and ground state.", "In r²SCAN, a gap as narrow as this crystal's is often half the real one, or less."]}, "run_times": {"this_property": ["Drawing of randomly displaced supercells: 1 s on 4 vCPUs (AMD EPYC).", "r²SCAN single point, 182 runs: from 13 s (24 atoms, 36 k-points) to 80 s (40 atoms, 60 k-points) on 16 vCPUs (AMD EPYC), summing to 76 min.", "phono3py and FourPhonon, phonon Boltzmann transport with three-phonon scattering and randomly sampled four-phonon processes, after a fit of force constants to given forces (8 atoms, 1,210 three-phonon q-points): 3.9 min on 16 vCPUs (AMD EPYC).", "Together these used 21 vCPU-hours."]}}